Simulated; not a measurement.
{"formula": "BaAcAgS3", "space_group": "Cmcm", "property": "lattice thermal conductivity", "of": {"temperature_K": 300}, "method": {"name": "harmonic phonons by finite displacements in r²SCAN+rVV10", "program": "Our DFT code for the forces and phonopy 4.13 for the interpolation, with our own scripts for the force constants and sums", "known_error": "In our tests of r²SCAN, 11 of 136 crystals with a measured structure had an imaginary mode, and in 7 crystals whose lowest mode was at 20i to 73i cm⁻¹, VASP's lay within 9 cm⁻¹ of it."}, "notes": ["Wavevectors q are in the reciprocal axes of the conventional cell. After ≡ comes the shortest equivalent one.", "The vibrations are calculated without spin–orbit coupling, which can shift them with such heavy atoms.", "The remaining notes are on the crystal's structure and ground state.", "r²SCAN+rVV10 puts Cu's and Ag's filled d levels too high, so such a compound's gap is typically 0.6 to 1.1 eV too narrow, and can close."], "structure": {"cell": {"a": 4.309, "b": 13.685, "c": 11.079}, "sites": [["Ag", "4c", 0, 0.4724, 0.25], ["Ba", "4c", 0, 0.7483, 0.25], ["Ac", "4a", 0, 0, 0], ["S", "4c", 0, 0.0808, 0.25], ["S", "8f", 0, 0.3585, 0.069]], "relaxed_in": "r²SCAN+rVV10", "starting_structure": "a calculated one from the Alexandria database"}, "values": {"conductivity_W_per_m_K": null}, "ground_state": {"method": "r²SCAN+rVV10", "program": "our DFT code", "energy_above_hull_meV_per_atom": 9, "magnetic_order": "none"}, "notes_on_the_results": {"notes": ["No conductivity was calculated, since the Boltzmann equation needs every phonon to be real.", "There are imaginary modes at 1 of the 6 wavevectors that were calculated. The lowest calculated mode is 27i cm⁻¹ at the zone-boundary point q = (1, 0, 0) ≡ (0, 1, 0). It has 46% of its kinetic energy on Ba, 34% on Ac and 14% on S. Ba moves furthest. So the crystal would distort at 0 K, unless zero-point motion prevents it. Heat can make such a structure stable, which harmonic phonons can't show."]}, "run_times": {"this_property": ["Our DFT code, r²SCAN+rVV10 single point (12 atoms, 96 k-points): 2.7 min on 4 vCPUs (Intel Xeon).", "Our DFT code, r²SCAN+rVV10 single point, 56 runs: from 68 s (12 atoms, 96 k-points) to 6.5 min (24 atoms, 48 k-points) on 16 vCPUs, summing to 3.4 h.", "Our DFT code, r²SCAN DFPT permittivity and Born charges with their ground state (12 atoms, 81 k-points, 288-point k-mesh for the field's response in a reduced basis): 5.6 min on 16 vCPUs (Intel Xeon).", "phonopy, phonon spectrum and thermal properties from given force constants (12 atoms): 5 s on 4 vCPUs (Intel Xeon).", "phonopy, phonon density of states from given force constants (12 atoms): 3 s on 4 vCPUs (Intel Xeon).", "Together these used 56 vCPU-hours."]}}